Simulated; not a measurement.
{"formula": "CaV2O6", "space_group": "C222", "property": "Bader charges", "method": {"name": "r²SCAN, with Bader's analysis of the density", "program": "our DFT code", "known_error": "In our tests on over 100 crystals, our DFT code's and VASP's mean charges of an element differed by 0.01 e in the median, and by about 0.3 e at most, in perchlorates, where our DFT code's match a calculation with all the electrons."}, "notes": ["Sites are numbered by element in the order of the structure's list, and are given only where an element's atoms differ by 0.05 e or more.", "A Bader charge is not an oxidation state: in a salt it's usually smaller, and in an alloy it also counts how the atoms share the space.", "Our own script averages the atoms' charges, and gives any maximum of the density on a bond between two like atoms of a non-metal or metalloid to those atoms.", "The remaining notes are on the crystal's structure and ground state.", "In our tests on thirteen oxides of pentavalent V, the gap in r²SCAN was from 13% narrower than the measured one to 30% wider, and more often wider."], "values": {"mean_charges_e": {"Ca": 1.68, "V": 2.27, "O": -1.04}, "charges_of_unlike_sites_e": {"O1": -1.07, "O2": -0.98, "O3": -0.95, "O4": -1.03, "O5": -1.16}, "mean_basin_volumes_Å3": {"Ca": 12.6, "V": 7.5, "O": 15.8}}, "structure": {"cell": {"a": 7.894, "b": 12.336, "c": 7.554}, "sites": [["Ca", "2a", 0, 0, 0], ["Ca", "4h", 0, 0.2094, 0.5], ["V", "4k", 0.25, 0.25, 0.9174], ["V", "8l", 0.197, 0.4356, 0.2547], ["O", "4j", 0, 0.5, 0.2295], ["O", "8l", 0.0798, 0.2561, 0.7929], ["O", "8l", 0.1575, 0.0284, 0.7213], ["O", "8l", 0.2059, 0.352, 0.4263], ["O", "8l", 0.2315, 0.1304, 0.0548]], "relaxed_in": "r²SCAN", "starting_structure": "a guess, made by putting other elements into another crystal's structure, and relaxing or resizing it with learned potentials"}, "ground_state": {"method": "r²SCAN", "program": "our DFT code", "energy_above_hull_meV_per_atom": 40, "magnetic_order": "none"}, "notes_on_the_results": {"notes": ["The remaining notes are on the crystal's structure and ground state.", "The crystal lies 40 meV per atom above another structure of this formula, one from the Materials Project in space group C2/m."]}, "run_times": {"this_property": ["Our DFT code, r²SCAN single point with Bader charges (27 atoms, 5×5×5 k-mesh): 21 s on 16 vCPUs (AMD EPYC)."]}}